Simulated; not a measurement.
{"step": "CCHC* → CCC* + H*", "face": "Al₃Ta(110)", "about": "Part of a network of reactions for the thermal atomic layer deposition of Al3Ta on itself. The slab was cut from the crystal at rev-vdW-DF2's lattice (a = 3.846, c = 8.550 Å), and is 8.1 Å thick, with its lowest 57% of atoms held and Al outermost. In rev-vdW-DF2 it had the lowest surface energy of 23 endings of 9 low-index faces that aren't polar, each in its smallest cell, at chemical potentials midway between those of the film's equilibria with its two neighbouring solids. In rev-vdW-DF2's tests of this slab with Cl, CO and an adatom, a finer k-mesh than the energies' moved an energy of adsorption by up to 0.01 eV (0.7%), a wider cell (where the site was the same) by 0.01 eV (0.6%), and more held layers by 0.04 eV (2.3%), where the percentages are of those energies' mean size.", "method": "Plane-wave PAW DFT in our DFT code. rev-vdW-DF2 made the structures and vibrations, from starts that learned potentials proposed, and r²SCAN+rVV10, optB88-vdW and RPBE are single points on those structures. optB88-vdW is close kin to rev-vdW-DF2, so their agreement shows little, and RPBE has no dispersion, so it binds large fragments too weakly. A star marks what is adsorbed. Each fragment is alone in its cell on a clean face, where a film that grows is crowded and rough. Energies are electronic, with no zero-point energy unless they say so. The slab is Al66Ta18, with its lowest 48 atoms held, in a cell of 1.40 nm² by 22.5 Å, with a dipole correction. Its k-mesh is 2×2 shifted for structures and 3×3 for energies, which are extrapolated from a Gaussian smearing of 0.2 eV. Each energy had a search for lower electronic states. rev-vdW-DF2's also tested for a magnet, and the other methods have spin only where it found one. Wavenumbers are with the slab held still, so by the reduced mass the stretch of a bond to one of its atoms is too low, by up to about half where that atom is much the lighter. Reactants and products are each at their lowest found, and apart, from runs that aren't among those timed here. Atoms count as bonded within 1.22 times the sum of their covalent radii plus 0.1 Å, and hollows of different stacking aren't told apart.", "search": "The learned potential PET-MAD began 18 scans and 40 guesses with the bonds half made, and refined the lowest, which it also tried at 24 other places. Another learned potential climbed from 32 copies of the lowest tops. DFT tried 3 of the lowest paths, and a lower one may exist. Moves between sites and conformers are taken to be faster than the step. One calculator jumped between all these structures, which is the likely cause of any warning on its trajectory's energy.", "known_errors": ["Against 15 barriers of small molecules on Ru, Rh, Ir and NiAl, derived from measurements (three are those of functionals that match molecular beams, one of them RPBE), the mean absolute error was 0.41 eV (46% of the mean size) in rev-vdW-DF2, 0.50 (55%) in r²SCAN+rVV10, 0.35 (39%) in optB88-vdW and 0.16 (18%) in RPBE. On average rev-vdW-DF2 put the 7 from the gas 0.56 eV (77%) too low, the 5 splittings on the surface 0.29 eV (31%) too low and the 3 recombinations 0.28 eV (22%) too high. In rev-vdW-DF2, 29 differences between them of over 0.2 eV (0.87 on average) were 58% off, and 86% had the right sign. So rev-vdW-DF2 missed our pass mark (0.2 eV and 25%, with differences under 50% off and 85% right in sign). RPBE met it. Trends between faces are barely tested. No measured case had a halogen, a precursor or a large ligand, or was on Mo or a silicide.", "A random 162 steps were searched again on PET-MAD alone, about three times as hard and from another seed. In rev-vdW-DF2 its top was over 0.1 eV lower (about 14% of a typical barrier) in 24, and that much higher in 11. Only 10 of the lower ones were converged saddles that lead to the products, and those were at most 0.5 eV lower.", "As a test of the program alone, VASP made r²SCAN+rVV10 single points on the same structures for 1099 steps of smaller fragments without spin. Its barriers differed from our DFT code's by a mean 0.004 eV (0.6% of their mean size), and by at most 0.03."], "outcome": "The top is a saddle that was converged on DFT's forces, with a negative curvature along its mode. DFT relaxations from its two sides gave the structures before and after it. Those could stop at 0.05 eV/Å, so either may be a shelf and no true minimum.", "top_above_the_reactants_eV": {"rev-vdW-DF2": 1.34, "r²SCAN+rVV10": 1.38, "optB88-vdW": 1.36, "RPBE": 1.47, "range": "0.13 eV, 9% of their mean size (0.04 eV without RPBE)"}, "reaction_energy_eV": {"rev-vdW-DF2": 0.07, "r²SCAN+rVV10": -0.03, "optB88-vdW": 0.04, "RPBE": 0.11, "range": "0.14 eV, of values near zero (0.10 eV without RPBE)", "signs": "too near zero to tell"}, "rates": {"about": "By transition-state theory, at kT/h over the highest in free energy of the top and the two sides, with no tunnelling, diffusion or count of equivalent paths. Where two fragments meet, a constant is per site, and is to be multiplied by both coverages. The adsorbate's atoms vibrate harmonically on a rigid slab, with imaginary modes and those under 50 cm⁻¹ raised to that, which understates the entropy of what is loosely bound.", "°C": [200, 300, 400], "forward": {"rev-vdW-DF2_zero_point_change_to_the_top_eV": -0.17, "rev-vdW-DF2_prefactor_over_the_top_at_300_°C_per_s": "6.9e+12", "log10_rate_constant_per_s": {"rev-vdW-DF2": [0.2, 2.5, 4.1], "r²SCAN+rVV10": [-0.1, 2.2, 3.9], "optB88-vdW": [0.1, 2.3, 4.0], "RPBE": [-1.1, 1.4, 3.2], "range": [1.3, 1.1, 0.9], "range_without_RPBE": [0.3, 0.3, 0.2]}}, "backward": {"rev-vdW-DF2_zero_point_change_to_the_top_eV": -0.05, "rev-vdW-DF2_prefactor_over_the_top_at_300_°C_per_s": "8.4e+12", "log10_rate_constant_per_s": {"rev-vdW-DF2": [-0.1, 2.2, 3.8], "r²SCAN+rVV10": [-1.5, 1.0, 2.8], "optB88-vdW": [-0.7, 1.7, 3.4], "RPBE": [-1.0, 1.5, 3.2], "range": [1.4, 1.2, 1.0], "range_without_RPBE": [1.4, 1.2, 1.0]}}}, "in_rev-vdW-DF2": {"apart": {"CCHC*": "C to 2 Al and 1 Ta (×2)", "CCC*": "C to 2 Al and 1 Ta (×2); C to 1 Ta", "H*": "H to 2 Al"}, "along_the_path": {"before": {"eV_against_the_top_on_the_structures_mesh": -1.31, "parting_C2–H3_Å": 1.11, "bonded": "C to 2 Al and 1 Ta (×2); C to 1 Ta"}, "top": {"eV_against_the_top_on_the_structures_mesh": 0.0, "parting_C2–H3_Å": 1.71, "bonded": "C to 2 Al and 1 Ta (×2); C to 1 Ta; H to 1 Al"}, "after": {"eV_against_the_top_on_the_structures_mesh": -1.37, "parting_C2–H3_Å": 3.34, "bonded": "C to 2 Al and 1 Ta (×2); C to 1 Ta; H to 2 Al"}}, "at_the_top": {"bonds_to_the_slab_Å": {"C1–Al(s)": [1.91, 1.96], "C1–Ta(s)": [2.51], "C2–Ta(s)": [2.42], "H3–Al(s)": [1.97], "C4–Al(s)": [1.95, 2.0], "C4–Ta(s)": [2.47]}, "own_bonds_Å": {"C1–C2": 1.35, "C2–C4": 1.35}, "bader_charge_e": "not given, as its basins were doubtful", "work_function_eV": {"clean": 4.01, "with_it": 4.24}, "d_band_centre_of_the_bonded_atoms_when_clean_eV": 0.47, "largest_move_of_a_slab_atom_Å": 0.26, "wavenumbers_cm-1": "1136i 265 358 392 417 489 537 643 696 1050 1185 1551", "structure_Å": "C1 0.00 0.00 0.90; C2 0.45 1.25 1.16; H3 2.12 0.94 0.98; C4 0.24 2.56 0.92; Ta(s) 0.06 1.35 -1.22; Al(s) 1.63 -0.79 0.16; Al(s) -1.48 -0.87 0.08; Al(s) -1.34 3.48 0.10; Al(s) 1.64 3.64 0.11"}}, "run_times": ["a search for a fragment's poses with the learned potential PET-MAD (88 atoms): 314 s on 16 vCPUs (AMD EPYC).", "a search for a step's saddles with the learned potential PET-MAD (88 atoms): 496 s on 16 vCPUs (Intel Xeon).", "rev-vdW-DF2 search for a saddle and its ends in our DFT code, with the learned potential PET-MAD choosing the steps, 2 runs (88 atoms): 581 to 919 s each on 16 vCPUs (AMD EPYC, Intel Xeon).", "rev-vdW-DF2 relaxation of a slab in our DFT code (84 atoms): 35 s on 16 vCPUs (AMD EPYC).", "rev-vdW-DF2 single point on a slab in our DFT code, with a search for lower electronic states, 3 runs (84 to 88 atoms): 15 to 187 s each on 16 vCPUs (AMD EPYC).", "r²SCAN+rVV10 single point on a slab in our DFT code, with a search for lower electronic states, 2 runs (84 to 88 atoms): 89 to 123 s each on 16 vCPUs (AMD EPYC).", "optB88-vdW single point on a slab in our DFT code, with a search for lower electronic states, 2 runs (84 to 88 atoms): 43 to 63 s each on 16 vCPUs (AMD EPYC, Intel Xeon).", "RPBE single point on a slab in our DFT code, with a search for lower electronic states, 2 runs (84 to 88 atoms): 25 to 229 s each on 16 vCPUs (AMD EPYC, Intel Xeon).", "searches for saddles and their ends with a learned potential, and not DFT (88 atoms): 17 s on one shared H100.", "rev-vdW-DF2 force constants of an adsorbate by finite differences in our DFT code (88 atoms): 1,034 s on 16 vCPUs (Intel Xeon)."]}